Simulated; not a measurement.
{"formula": "Dy3Co6Sn5", "space_group": "Immm", "property": "Bader charges", "method": {"name": "r²SCAN, with Bader's analysis of the density", "program": "our DFT code", "known_error": "In our tests on ten compounds of lanthanides with 4f in the core, our DFT code's charge on the lanthanide was 0.03 to 0.08 e higher than VASP's, and no other element's differed by more."}, "notes": ["Sites are numbered by element in the order of the structure's list, and are given only where an element's atoms differ by 0.05 e or more.", "A Bader charge is not an oxidation state: in a salt it's usually smaller, and in an alloy it also counts how the atoms share the space.", "Our own script averages the atoms' charges, and gives any maximum of the density on a bond between two like atoms of a non-metal or metalloid to those atoms.", "Electrons between the atoms, as in an electride, count as an atom's unless the density has a maximum there.", "The values leave out spin–orbit coupling.", "The remaining notes are on the crystal's structure and ground state.", "Dy is calculated as trivalent, with its 4f electrons held in the core, so their moment and levels are left out. Its PAW file is pslibrary's, regenerated with an added f projector that was set by agreement with VASP.", "r²SCAN puts the magnetic metals Cr, Fe and Co too low in energy beside many of their compounds, so one that has been made can seem unstable, most of all where that element is among its competing phases.", "The ground state's values with spin–orbit coupling are our DFT code's without it, plus the changes that VASP finds in r²SCAN, since our DFT code can't add it with our PAW files that hold 4f electrons in the core.", "r²SCAN can give a metal moments that are too large, or that the real one lacks, and can choose the wrong order."], "structure": {"cell": {"a": 4.239, "b": 9.764, "c": 12.504}, "sites": [["Dy", "2a", 0, 0, 0], ["Dy", "4i", 0, 0, 0.3181], ["Co", "4h", 0, 0.2061, 0.5], ["Co", "8l", 0, 0.2741, 0.1077], ["Sn", "2d", 0.5, 0, 0.5], ["Sn", "8l", 0, 0.3447, 0.322]], "relaxed_in": "r²SCAN", "starting_structure": "a calculated one from the Materials Project"}, "values": {"mean_charges_e": {"Dy": 1.53, "Co": -0.37, "Sn": -0.47}, "charges_of_unlike_sites_e": {"Dy1": 1.57, "Dy2": 1.51, "Co1": -0.18, "Co2": -0.46, "Sn1": -0.42, "Sn2": -0.48}, "mean_basin_volumes_Å3": {"Dy": 17.1, "Co": 14.8, "Sn": 23.8}}, "ground_state": {"method": "r²SCAN", "program": "our DFT code", "energy_above_hull_meV_per_atom": 55, "magnetic_order_without_4f_moments": "antiferromagnetic"}, "run_times": {"this_property": ["Our DFT code, r²SCAN single point with Bader charges (28 atoms, 192 k-points, spin-polarised): 1.7 min on 16 vCPUs (AMD EPYC)."]}}